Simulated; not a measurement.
{"formula": "BaCaFe4O7", "space_group": "Cc", "property": "band gap", "method": {"name": "HSE06, without phonons or spin–orbit coupling", "program": "dft", "known_error": "In our tests on 44 magnetic insulators of 3d metals, HSE06 missed the measured gap, mostly an edge of absorption, by 0.7 eV on average, and was usually too wide."}, "notes": ["Whether the gap is direct is judged in the zone of the magnetic cell, which is twice as large as the crystal's primitive cell and folds its bands.", "The remaining notes are on the crystal's structure and ground state.", "r²SCAN+U can choose the wrong magnetic order, or give one to a crystal that really has none.", "With a U, an order of the d orbitals can distort a crystal far more than it really does."], "caution": "The crystal's structure or ground state is in some doubt; see the notes after the results.", "structure": {"cell": {"a": 6.433, "b": 10.957, "c": 10.348, "beta": 91.28}, "sites": [["Ba", "4a", 0, 0.1693, 0], ["Ca", "4a", 0.0056, 0.1697, 0.624], ["Fe", "4a", 0.0089, 0.4933, 0.5615], ["Fe", "4a", 0.2656, 0.0868, 0.3144], ["Fe", "4a", 0.2804, 0.4255, 0.8165], ["Fe", "4a", 0.4738, 0.1828, 0.809], ["O", "4a", 0.002, 0.5, 0.2454], ["O", "4a", 0.0421, 0.0166, 0.7771], ["O", "4a", 0.2453, 0.2444, 0.2493], ["O", "4a", 0.269, 0.4592, 0.0025], ["O", "4a", 0.277, 0.2822, 0.7117], ["O", "4a", 0.3046, 0.1023, 0.495], ["O", "4a", 0.4302, 0.1578, 0.9912]], "relaxed_in": "r²SCAN+U (U = 2.5 eV on Fe)", "starting_structure": "a calculated one from the Open Quantum Materials Database"}, "values": {"band_gap_eV": 2.36, "gap_type": "direct", "least_direct_gap_eV": 2.36, "sizes_of_the_largest_moments_within_atomic_spheres_μB": {"Fe": 3.74, "O": 0.25}}, "ground_state": {"method": "r²SCAN+U", "program": "dft", "energy_above_hull_meV_per_atom": 23, "band_gap_eV": 1.7, "magnetic_order": "antiferromagnetic"}, "notes_on_the_results": {"notes": ["The remaining notes are on the crystal's structure and ground state.", "The crystal's relaxation began in space group P31c with 26 atoms in the primitive cell, and didn't keep that symmetry.", "Started from a learned potential's guess instead, DFT relaxes the crystal into another form, with space group Cc and 13.99 Å³ per atom, which is 3 meV per atom lower.", "The lowest calculated mixture of competing phases rests on the fitted energy of Fe, with which that metal's compounds are usually off by 0.1 eV for each of its atoms, and seldom by over 0.3. Alloys and other metal-rich compounds of Fe are left out in r²SCAN+U, and one of them might lower the mixture."]}, "run_times": {"this_property": ["HSE06 single point with band energies (52 atoms, 6 k-points, bands at 10 k-points, spin-polarised): 6.0 min on 32 vCPUs (AMD EPYC)."]}}